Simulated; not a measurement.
{"formula": "Al2AsP", "space_group": "I-42d", "property": "surface energy and band edges", "of": {"face": "(1 0 2)", "termination": "Al2AsP, with Al2AsP at 1.97 Å beneath it as cut"}, "method": {"name": "r²SCAN on a slab, with HSE06 for the band edges that are marked so", "program": "dft", "known_error": "In our tests on ten faces, ionisation energies were on average 0.4 eV off in HSE06 and 0.8 in r²SCAN, and up to 1.1 and 1.7 too low (MgO), and seven faces' affinities 0.3 and 0.4 eV off on average, and up to 0.9 and 1.2; the surface energy is untested."}, "notes": ["The band edges are the crystal's own, and leave out the face's states in the gap.", "The cut breaks 4.5 Al–As (2.45 Å) and 4.5 Al–P (2.38 Å) bonds per nm², for the two new faces together.", "The slab is bare and stoichiometric. A learned potential (PET-OMat) chose its cut and starting positions, from which r²SCAN relaxed it, with its middle held. A reconstruction may have been missed.", "The remaining notes are on the crystal's structure and ground state.", "The gap in r²SCAN is typically 20 to 30% too narrow, by our tests."], "structure": {"cell": {"a": 5.578, "c": 11.148}, "sites": [["Al", "8d", 0.2611, 0.25, 0.125], ["As", "4a", 0, 0, 0], ["P", "4b", 0, 0, 0.5]], "relaxed_in": "r²SCAN", "starting_structure": "a calculated one from the Alexandria database", "slab": {"atoms": 72, "thickness_A": 17.7, "surface_cell": {"a": 5.58, "b": 15.77, "gamma": 90.0}}}, "values": {"surface_energy_J_per_m2": 0.94, "ionisation_energy_eV": 5.77, "electron_affinity_eV": 3.94, "ionisation_energy_hse06_eV": 5.99, "electron_affinity_hse06_eV": 3.84, "gap_at_face_eV": 1.41, "empty_surface_states_below_conduction_bottom_eV": 0.43, "tensile_surface_stress_averaged_over_directions_N_per_m": 0.6, "outer_atoms_move_out_from_slab_middle_A": {"Al": -0.45, "As": 0.24, "P": 0.14}}, "ground_state": {"method": "r²SCAN", "program": "dft", "energy_above_hull_meV_per_atom": 3, "magnetic_order": "none"}, "run_times": {"this_property": ["The learned potential PET-OMat, first guess at the structure, which DFT may not use (8 atoms): 8 s on 4 vCPUs (AMD EPYC).", "The learned potential PET-OMat, screening and relaxations of candidate slabs, 3 runs (at most 128 atoms): from 42 s (1 face) to 4.5 min (13 faces) on 16 vCPUs (AMD EPYC), summing to 6.5 min.", "r²SCAN relaxation in a fixed cell, 6 runs (cell with vacuum): from 11 s (24 atoms, 9 k-points, 6 steps) to 45 s (72 atoms, 6 k-points, 5 steps) on 16 vCPUs (AMD EPYC), summing to 2.6 min.", "r²SCAN single point, 8 runs: from 8 s (8 atoms, 63 k-points) to 28 s (48 atoms, 3 k-points, cell with vacuum) on 4 vCPUs (AMD EPYC), summing to 2.4 min.", "r²SCAN single point, 4 runs (cell with vacuum): from 17 s (32 atoms, 16 k-points) to 38 s (72 atoms, 8 k-points) on 16 vCPUs (AMD EPYC), summing to 98 s.", "r²SCAN single point with band energies, 3 runs (cell with vacuum): from 38 s (32 atoms, 16 k-points, bands at 28 k-points) to 81 s (72 atoms, 8 k-points, bands at 18 k-points) on 16 vCPUs (AMD EPYC), summing to 2.7 min.", "r²SCAN single point with band energies (8 atoms, 75 k-points, bands at 1 k-point): 6 s on 4 vCPUs (AMD EPYC).", "HSE06 single point with band energies (8 atoms, 75 k-points, bands at 1 k-point): 16 s on 16 vCPUs (AMD EPYC).", "HSE06 single point, 3 runs (cell with vacuum): from 84 s (24 atoms, 4 k-points) to 13 min (48 atoms, 3 k-points) on 16 vCPUs (AMD EPYC), summing to 19 min.", "Together these used 8.9 vCPU-hours.", "These runs were for 3 cuts of its faces together."]}}